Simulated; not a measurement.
{"material": "amorphous Si₅₁Li₃₃B₁₆ oxide", "nominal_atomic_percent": {"B": 6.6, "Li": 13.61, "O": 58.76, "Si": 21.03}, "how_its_cells_were_made": "The learned potential PET-MAD-S 1.6 cooled 6 melts of about 99 atoms (starting temperature 3900 to 4200 K) at 110 to 120 K/ps, with its pressure corrected to DFT's, to 45% of their starting temperature, and then to 300 K in a few ps. VASP, in r²SCAN+rVV10 without spin, then relaxed each glass's atoms and volume at 0 K. Springs kept the hot anions from pairing. So fast a quench leaves more disorder than a real glass has, and the composition may really crystallise or unmix.", "cells": 6, "density": {"method": "The volume that VASP's r²SCAN+rVV10 gave after the learned potential's quench.", "known_error": "It was 4% from the measured density (root mean square) in 45 oxide glasses and dense films.", "g_per_cm3": 2.22}, "thermal_conductivity": {"method": "Calculated by the harmonic theory of Allen and Feldman, in r²SCAN+rVV10 without spin, by our plane-wave PAW DFT code. That relaxed each cell's atoms again at its volume, to 0.003 eV/Å, and found its force constants by perturbation theory, at 500 eV and Γ. They were interpolated to 4×4×4 wavevectors, with the long-ranged forces of the Born charges. A mode's diffusivity sums its couplings to the others by the heat flux, and we gave that sum's delta function a Gaussian's standard deviation of 1.5 to 1.6 meV, which is four spacings of the lower half of the modes. The modes have Bose–Einstein statistics, and the structure is frozen at every temperature. Anharmonicity, the long free paths of sound waves, any electrons' heat and a film's interfaces are left out.", "known_error": "It usually reads low, and it failed its check on films. For about 55 bulk oxide glasses at room temperature, it gave a median 0.8 of the measured value, and 0.65 to 1.1 for eight in ten. About a quarter of those were measured as diffusivities, which we multiplied by our own heat capacities. For 19 oxide and nitride films the median was 0.8 too, but that range was 0.5 to 1.6, and it predicted the changes between one laboratory's films no better than assuming none. In–Zn and In–Ga–Zn oxides read 0.45 to 0.75, and no oxide of Hf or Zr could be checked. Other temperatures are nearly unchecked, and the cold values can be much lower still, as Si₃N₄'s was at 100 K.", "numerical_tests": "In tests on three to fourteen oxide cells each, other k-points, a higher cutoff or HSE06 moved the value at 300 K by under 2%. Twice the atoms moved Al₂O₃'s by 2%, and SiO₂'s by −1 ± 8%. VASP's force constants, with our own sum, agreed within 3% in two cells.", "at_300_k_w_per_m_k": 0.882, "its_standard_error_over_the_cells": 0.02, "by_cell_at_300_k_w_per_m_k": {"1": 0.839, "2": 0.815, "3": 0.913, "4": 0.878, "5": 0.974, "6": 0.871}, "thermal_diffusivity_at_300_k_mm2_per_s": 0.445, "by_temperature_w_per_m_k": {"100 K": 0.422, "150 K": 0.598, "200 K": 0.723, "250 K": 0.814, "300 K": 0.882, "400 K": 0.974, "500 K": 1.03, "600 K": 1.07}}, "minimum_thermal_conductivity": {"method": "Cahill and Pohl's formula, for comparison, with the speeds of sound from Voigt's averages of VASP's r²SCAN+rVV10 elastic constants. For those a learned potential proposed how the ions follow a strain.", "known_error": "For about 75 oxides and nitrides, the value at 300 K was a median 1.0 times the measured one, and 0.7 to 1.6 for eight in ten. Such cells' Young's moduli average about a fifth under the measured ones, so the speeds are probably a tenth low.", "longitudinal_and_transverse_speeds_km_per_s": [5.29, 3.25], "at_300_k_w_per_m_k": 1.1, "at_high_temperature_w_per_m_k": 1.2}, "thermodynamics": {"method": "Our harmonic sums over the same r²SCAN+rVV10 modes of our DFT code, at constant volume.", "known_error": "They weren't checked against measurements. They leave out anharmonicity, expansion, the glass transition and the configurational entropy.", "heat_capacity_j_per_g_k": {"100 K": 0.317, "150 K": 0.501, "200 K": 0.656, "250 K": 0.784, "300 K": 0.891, "400 K": 1.05, "500 K": 1.16, "600 K": 1.23}, "vibrational_entropy_at_300_k_j_per_k_and_mole_of_atoms": 14.4, "zero_point_energy_mev_per_atom": 102.0}, "vibrations": {"method": "Our sums over the same harmonic r²SCAN+rVV10 modes and Allen–Feldman diffusivities of our DFT code, with the cells pooled. A participation ratio is 1 where all atoms share a mode's energy equally.", "known_error": "They weren't checked against measurements. In four cells of various glasses, VASP's wavenumbers agreed within about 5 cm⁻¹ (root mean square). So small a cell describes the lowest band poorly, and overstates a localised mode's participation ratio.", "columns": ["per cent of the modes", "their mean diffusivity in mm²/s", "per cent of the conductivity at 300 K", "their mean participation ratio at Γ", "per cent of the infrared intensity at Γ, by the Born charges of every cell"], "by_wavenumber_per_cm": {"0 to 100": [5.8, 0.809, 17.3, 0.45, 0.2], "100 to 200": [12.2, 0.595, 25.8, 0.42, 1.1], "200 to 300": [12.3, 0.492, 19.9, 0.41, 2.7], "300 to 400": [12.7, 0.413, 15.5, 0.44, 4.4], "400 to 500": [11.5, 0.351, 10.3, 0.42, 9.2], "500 to 600": [7.7, 0.265, 4.4, 0.33, 5.9], "600 to 700": [6.6, 0.218, 2.5, 0.25, 4.3], "700 to 800": [6.0, 0.218, 1.8, 0.25, 4.8], "800 to 900": [4.2, 0.115, 0.5, 0.16, 5.6], "900 to 1000": [4.5, 0.102, 0.4, 0.12, 14.7], "1000 to 1100": [7.3, 0.183, 0.8, 0.18, 24.1], "1100 to 1200": [5.4, 0.229, 0.6, 0.17, 9.6], "1200 to 1300": [1.3, 0.18, 0.1, 0.08, 3.8], "1300 to 1400": [1.1, 0.093, 0.0, 0.04, 4.4], "1400 to 1500": [0.9, 0.113, 0.0, 0.04, 3.5], "1500 to 1600": [0.5, 0.046, 0.0, 0.02, 1.7]}}, "dielectric_response": {"method": "Perturbation theory in r²SCAN+rVV10 by our DFT code, on a shifted 2×2×2 mesh, with the ions' part from the harmonic modes at Γ. One soft mode can dominate that part in a cell, so these are medians over every cell.", "known_error": "These weren't themselves checked against measurements. In 356 oxide cells both constants were a median 2% above those of a method in VASP, whose static constant erred by about 25% against measured oxides. That one was 1.6 to 1.8 times too high for five of nine films with much La or Zr, and only 0.4 to 0.6 of the four highest measured constants, those of Nb₂O₅, SrTa₂O₆, LaLuO₃ and a bismuth borate.", "electronic_dielectric_constant": 2.27, "static_dielectric_constant": 5.18, "mean_born_charges_e": {"B": 2.22, "Li": 1.05, "O": -1.6, "Si": 3.13}}, "run_times": ["r²SCAN+rVV10 relaxation, perturbation theory with a field and Allen–Feldman sums in our DFT code, 6 runs (97 to 100 atoms): 365 to 408 s each on 16 vCPUs (AMD EPYC)."]}